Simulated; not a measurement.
{"formula": "Y7Te", "space_group": "Cmcm", "property": "electric field gradients and quadrupole couplings", "method": {"name": "r²SCAN", "program": "dft", "known_error": "In our tests on 74 crystals, none a known magnet or with a U, 83 quadrupole couplings lay typically 10% from the measured ones, but small ones can be far off, and in four salts with nearly degenerate d orbitals Fe's Mössbauer splittings were mostly 1.6 to 3 times too large."}, "notes": ["The gradients are for atoms at rest. Vzz is the tensor's principal value of largest size. A site's number counts its element's sites in the structure's order.", "Spin–orbit coupling is left out, which can move the gradients at and beside Te. In our tests it moved some heavy elements' by next to nothing, and Bi's in Bi₂Se₃ by over half."], "caution": "Some of these results are doubtful; see the notes after them.", "values": {"sites": {"Y1": {"Vzz_1e21_V_per_m2": 7.9, "asymmetry": 0.55}, "Y2": {"Vzz_1e21_V_per_m2": 4.89, "asymmetry": 0.6}, "Y3": {"Vzz_1e21_V_per_m2": -2.89, "asymmetry": 0.72}, "Y4": {"Vzz_1e21_V_per_m2": 3.11, "asymmetry": 0.78}, "Te": {"Vzz_1e21_V_per_m2": -13.7, "asymmetry": 0.34, "Vzz_axis": "along a"}}}, "structure": {"cell": {"a": 3.888, "b": 12.583, "c": 20.792}, "sites": [["Y", "4c", 0, 0.052, 0.25], ["Y", "8f", 0, 0.1408, 0.0144], ["Y", "8f", 0, 0.2584, 0.6479], ["Y", "8f", 0, 0.4757, 0.1111], ["Te", "4c", 0, 0.3457, 0.25]], "relaxed_in": "r²SCAN", "starting_structure": "a guess, made by putting other elements into another crystal's structure, and relaxing or resizing it with learned potentials"}, "ground_state": {"method": "r²SCAN", "program": "dft", "energy_above_hull_meV_per_atom": 20, "magnetic_order": "ferrimagnetic", "kind_of_order_is_decided_in_this_method": false}, "notes_on_the_results": {"notes": ["By Löwdin's projections, Te's p orbital along the axis of Vzz holds 1.55 electrons, and the two across it 1.49 each on average. These counts move charge from anions to cations, so they compare only between sites with like neighbours, and to about 0.03 electron. In our tests an imbalance of under 0.2 electron followed the gradient poorly.", "At Y1, Y2, Y3 and Y4, a coarser mesh of k-points may change the gradient by up to a quarter, or by 0.04 × 10²¹ V/m² where it is small.", "The gradients are those of the magnetic state, whose order, uneven filling of the orbitals or slight distortion can give a site a gradient or an asymmetry that the structure's symmetry forbids. Where it makes a site's atoms differ, the largest is given. Vzz runs from −13.7 to −12.9 at Te, from +4.29 to +4.89 at Y2 and from +2.63 to +3.11 at Y4.", "The remaining notes are on the crystal's structure and ground state.", "The magnetic order is undecided, since the lowest states are too close to rank with confidence. DFT often gives a metal weak moments that the real one lacks, so this one's may not be real.", "In its magnetic order, a distortion shifts atoms by up to 0.05 Å, which is averaged out in the structure that is given."]}, "run_times": {"this_property": ["r²SCAN single point with electric field gradients, with its SCF unconverged, 4 runs (32 atoms, spin-polarised): from 14 min to 27 min (both of those: 48 k-points) on 16 vCPUs (AMD EPYC), summing to 86 min.", "r²SCAN single point with electric field gradients, 2 runs (32 atoms, spin-polarised): 36 min (112 k-points) and 54 min (48 k-points) on 32 vCPUs (Intel Xeon).", "r²SCAN single point, with its SCF unconverged (32 atoms, 162 k-points, spin-polarised): 29 min on 16 vCPUs (AMD EPYC).", "r²SCAN single point (32 atoms, 162 k-points, spin-polarised): 33 min on 32 vCPUs (Intel Xeon).", "Together these used 96 vCPU-hours."]}}